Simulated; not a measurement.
{"formula": "MgAlRhO4", "space_group": "Fd-3m", "property": "random alloy", "of": {"alloy": "Mg(Al1-xRhx)2O4", "x": 0.5}, "method": {"name": "r²SCAN on a special quasirandom cell of 112 atoms, at 0 K and without the entropy of mixing; the gap is HSE06's without spin–orbit coupling, self-consistent on one k-point, plus what a dense mesh adds in the end members, and with degenerate band edges averaged", "program": "The DFT code, and icet 4.0 for the arrangement"}, "notes": ["The distances are means over each shared site's 6 nearest atoms.", "The formation energy is relative to hcp Mg, fcc Al, fcc Rh and O₂ molecules.", "Our list of phases has no other structure of this formula, so none was compared.", "Coordinates of k are in the reciprocal axes of the conventional cell."], "caution": "Some of these results are doubtful; see the notes after them.", "values": {"band_gap_eV": 3.65, "band_gap_with_spin_orbit_eV": 3.64, "gap_type": null, "bowing_at_this_x_eV": null, "end_members_gaps_in_this_structure_eV": {"MgAl2O4": 7.18, "MgRh2O4": 3.1}, "mixing_energy_meV_per_atom": -4.5, "interaction_parameter_eV_per_shared_site": -0.063, "formation_energy_eV_per_atom": -2.38, "density_g_per_cm3": 5.04, "volume_Å3_per_atom": 10.27, "volume_above_vegards_law_percent": 0.0, "mean_nearest_neighbour_distances_Å": {"Al–O": 1.93, "Rh–O": 2.05}}, "structure": {"origin_choice": 2, "cell": {"a": 8.317}, "sites": [["Mg", "8a", 0.125, 0.125, 0.125], [{"Al": 0.5, "Rh": 0.5}, "16d", 0.5, 0.5, 0.5], ["O", "32e", 0.262, 0.262, 0.262]], "relaxed_in": "r²SCAN", "starting_structure": "one between the relaxed MgAl2O4 and MgRh2O4, both begun in the structure of MgAl2O4, which is a measured one from the Crystallography Open Database"}, "ground_state": {"method": "r²SCAN", "program": "dft", "energy_above_hull_meV_per_atom": 0}, "notes_on_the_results": {"notes": ["The valence top has only 16% of its weight near k = (0.24, 0.24, 0.05) and the conduction bottom has only 1% of its weight at Γ, unlike an end member's, so the gap counts as neither direct nor indirect. It may be narrower in a larger cell.", "The bowing has no value, since a band edge is unlike the end members'. Taken as they stand, the gaps would give 9.43 eV.", "That figure is of the gap from near k = (0.24, 0.24, 0.05) to Γ, which is 7.18 eV in MgAl2O4 and 4.84 in MgRh2O4.", "The structure is the supercell's average, in MgAl2O4's symmetry, and the atoms lie up to 0.18 Å from its sites. A learned potential took the relaxation's first steps, and DFT finished it."], "on_the_method": {"known_error": "In our tests on 13 compounds of Ru, Rh or Os without moments, to which it gave under 2.3 eV, HSE06's gap was always wider than the measured one, by 0.35 eV on average."}}, "run_times": {"this_property": ["r²SCAN single point, 6 runs (14 atoms): from 4 s (4×4×4 k-mesh) to 8 s (4×4×4 k-mesh, spin-polarised) on 4 vCPUs, summing to 34 s.", "r²SCAN relaxation, 2 runs (14 atoms, 4×4×4 k-mesh, 5 steps): 6 to 7 s each on 4 vCPUs.", "r²SCAN relaxation (112 atoms, 2×2×2 k-mesh, 4 steps): 42 s on 16 vCPUs (AMD EPYC).", "r²SCAN single point with band energies, 7 runs (14 atoms): from 3 s (4×4×4 k-mesh, bands at 9 k-points) to 7 s (4×4×4 k-mesh, bands at 33 k-points) on 4 vCPUs, summing to 33 s.", "r²SCAN single point with band energies (112 atoms, 1 k-point, bands at 14 k-points): 50 s on 16 vCPUs (AMD EPYC).", "The learned potential PET-MAD, first guess at the structure, which DFT may not use (14 atoms): 13 s on 4 vCPUs (AMD EPYC).", "The learned potential PET-MAD, relaxations of the shaken end members, with the choice of their supercell (112 atoms): 45 s on 4 vCPUs (AMD EPYC).", "HSE06 single point with band energies, 4 runs (14 atoms, bands at 3 k-points): from 8 s (4×4×4 k-mesh) to 18 s (2×2×2 k-mesh) on 16 vCPUs (AMD EPYC), summing to 53 s.", "icet and the learned potential PET-MAD, search for a special quasirandom structure, and its relaxation to start DFT from (112 atoms): 48 s on 4 vCPUs (AMD EPYC).", "r²SCAN+SOC single point with band energies, 2 runs (14 atoms, 2×2×2 k-mesh, bands at 3 k-points): 5 to 11 s each on 4 vCPUs (AMD EPYC).", "r²SCAN+SOC single point with band energies (112 atoms, 1 k-point, bands at 2 k-points): 77 s on 16 vCPUs (AMD EPYC).", "HSE06 single point with unfolded bands (112 atoms, 1 k-point, bands at 3 k-points): 12 min on 16 vCPUs (AMD EPYC).", "Together these used 4.4 vCPU-hours.", "Its runs, timed or not, include those on its pure end members."]}}